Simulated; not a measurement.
{"formula": "LaNiCuZn2", "space_group": "Imm2", "property": "Bader charges", "method": {"name": "r²SCAN, with Bader's analysis of the density", "program": "our DFT code", "known_error": "In our tests on over 100 crystals, our DFT code's and VASP's mean charges of an element differed by 0.01 e in the median, and by about 0.3 e at most, in perchlorates, where our DFT code's match a calculation with all the electrons."}, "notes": ["Sites are numbered by element in the order of the structure's list, and are given only where an element's atoms differ by 0.05 e or more.", "A Bader charge is not an oxidation state: in a salt it's usually smaller, and in an alloy it also counts how the atoms share the space.", "Our own script averages the atoms' charges, and gives any maximum of the density on a bond between two like atoms of a non-metal or metalloid to those atoms.", "Electrons between the atoms, as in an electride, count as an atom's unless the density has a maximum there."], "values": {"mean_charges_e": {"La": 1.46, "Ni": -0.67, "Cu": -0.34, "Zn": -0.23}, "charges_of_unlike_sites_e": {"Zn1": -0.32, "Zn2": -0.13}, "mean_basin_volumes_Å3": {"La": 21.8, "Ni": 16.7, "Cu": 16.2, "Zn": 16.6}}, "structure": {"cell": {"a": 4.001, "b": 4.121, "c": 10.648}, "sites": [["La", "2a", 0, 0, 0], ["Ni", "2a", 0, 0, 0.3977], ["Cu", "2b", 0, 0.5, 0.2661], ["Zn", "2a", 0, 0, 0.6275], ["Zn", "2b", 0, 0.5, 0.7639]], "relaxed_in": "r²SCAN", "starting_structure": "a calculated one from the Alexandria database"}, "ground_state": {"method": "r²SCAN", "program": "our DFT code", "energy_above_hull_meV_per_atom": 88, "magnetic_order": "none"}, "run_times": {"this_property": ["Our DFT code, r²SCAN single point with Bader charges (5 atoms, 960 k-points): 38 s on 4 vCPUs (AMD EPYC)."]}}